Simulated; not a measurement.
{"property": "segregation of a dopant, solute or vacancy to a planar fault", "host": "Rh", "host_structure": "fcc", "fault": "intrinsic stacking fault on (1 1 1)", "guest": "Ag on a site of Rh", "series": ["Guests on sites of Rh at the intrinsic stacking fault on (1 1 1) in fcc Rh"], "definition": "A segregation energy is that of the cell with the guest at a site, less that with it at the reference, 12.1 Å from the fault's middle. A negative one means that the fault binds the guest.", "method": "r²SCAN, with plane waves and PAW, in a fixed periodic cell of 132 sites, in which the faults lie 24 Å apart and the guest 9.3 Å from its images. The learned potential PET-MAD, which knows no charge, relaxed 15 starts, with the guest or its neighbours pushed off each site. r²SCAN relaxed every atom, from each ideal site, keeping each start's symmetry. The plane waves faded out smoothly about a cutoff of 450 eV, with Gaussian smearing of 0.2 eV, and energies are taken to zero width. It was relaxed on 4×4×1 k-points, and its energy is on 7×7×2. The DFT code's search for lower electronic states ran on each final structure, on the coarser mesh, and included magnetic ones. PBEsol and RPBE repeated the main sites as single points on r²SCAN's structures, at 360 and 360 eV. The structures were scaled by 0.995 for PBEsol and 1.014 for RPBE, which brings the pure host to that functional's own volume. There is no spin–orbit coupling, and no vibration or temperature. Neighbours are listed out to 3.28 Å, or to 1.22 times the nearest one's distance if that is more.", "known_errors": "No segregation energy has been checked directly. The changes that they imply in an intrinsic fault's energy missed their check against four measured alloys of Cu and Ag, with 5 to 10% of solute: all fell, as measured, but the median error was 75% (8 mJ/m²), and the three of Cu fell too far. Wider or longer cells, or denser k-meshes, moved the energies of ten substitutional solutes in nonmagnetic elemental metals by 0.005 eV (5%) on average, and at most by 0.02. Larger cells weren't tried in compounds. A search with three times the starts and no symmetry changed one of 13 cases drawn at random, none of them an interstitial, by over 0.01 eV. That was Ni in TiN, by 0.06, which can leave its site in several directions. A metal's expansion is an estimate, corrected by the finer mesh's stress and a guessed stiffness, and can differ by 0.05 Å from its relaxed structure's.", "segregation_energy_on_the_site_nearest_the_fault's_middle_eV": {"r2SCAN": -0.118, "PBEsol": -0.097, "RPBE": -0.095}, "agreement": "The methods agree on the sign. They span 0.023, or 22% of their mean size.", "sites": [{"height_ang": -1.11, "segregation_energy_eV": {"r2SCAN": -0.118, "PBEsol": -0.097, "RPBE": -0.095}, "r2SCAN": {"without_the_guest": {"stacking": "hexagonal", "neighbours_ang": "9 Rh at 2.687, 3 Rh at 2.702", "bader_charge_e": -0.01}, "neighbours_ang": "9 Rh at 2.727, 3 Rh at 2.740", "move_off_the_site_ang": 0.0, "bader_charge_e": 0.06, "segregation_on_the_coarser_mesh_eV": -0.156}}, {"height_ang": -3.3, "segregation_energy_eV": {"r2SCAN": -0.002, "PBEsol": 0.007, "RPBE": 0.004}, "r2SCAN": {"without_the_guest": {"stacking": "cubic", "neighbours_ang": "6 Rh at 2.684, 6 Rh at 2.688", "bader_charge_e": 0.01}, "neighbours_ang": "9 Rh at 2.724, 3 Rh at 2.736", "move_off_the_site_ang": 0.01, "bader_charge_e": 0.07, "segregation_on_the_coarser_mesh_eV": -0.043}}, {"height_ang": -5.49, "segregation_energy_eV": {"r2SCAN": 0.025}, "r2SCAN": {"without_the_guest": {"stacking": "cubic", "neighbours_ang": "3 Rh at 2.683, 9 Rh at 2.688", "bader_charge_e": 0.0}, "neighbours_ang": "6 Rh at 2.726, 6 Rh at 2.733", "move_off_the_site_ang": 0.0, "bader_charge_e": 0.06, "segregation_on_the_coarser_mesh_eV": 0.002}}, {"height_ang": -9.88, "segregation_energy_eV": {"r2SCAN": -0.004}, "r2SCAN": {"without_the_guest": {"stacking": "cubic", "neighbours_ang": "12 Rh at 2.688", "bader_charge_e": 0.0}, "neighbours_ang": "6 Rh at 2.725, 6 Rh at 2.733", "move_off_the_site_ang": 0.0, "bader_charge_e": 0.06, "segregation_on_the_coarser_mesh_eV": -0.016}}, {"height_ang": 12.07, "role": "the reference", "stands_at_eV": 0.0, "r2SCAN": {"without_the_guest": {"stacking": "cubic", "neighbours_ang": "12 Rh at 2.688", "bader_charge_e": 0.0}, "neighbours_ang": "6 Rh at 2.725, 6 Rh at 2.733", "move_off_the_site_ang": 0.0, "bader_charge_e": 0.06}}], "change_in_the_fault's_energy_for_each_percent_of_those_sites_mJ_per_m2": {"about": "It's an estimate for dilute guests spread at random, with no segregation. One part sums the energies on the 6 atomic planes of Rh nearest the fault, and is uncertain by about 0.8, from the reference alone. The other is from the fault's own stress, as each per cent changes the lattice by +0.076%, taken as alike along all axes.", "r2SCAN": -6.0, "its_parts": {"from_the_sites": -4.9, "from_the_lattice": -1.2}}, "relaxation_volume_at_the_reference_from_the_cell's_pressure_r2SCAN_ang3": 3.1, "clean_fault_r2SCAN": {"energy_mJ_per_m2": 248, "expansion_along_the_normal_ang": 0.0, "volume_for_each_site_ang3": 13.73}, "perfect_crystal_r2SCAN": {"space_group": "Fm-3m (225)", "unstrained_cell_to_which_the_indices_refer": {"a_ang": 3.801, "b_ang": 3.801, "c_ang": 3.801, "alpha": 90.0, "beta": 90.0, "gamma": 90.0}, "bulk_modulus_at_fixed_shape_and_sites_GPa": 281}, "structures_r2SCAN": {"about": "The atoms are those nearest the guest, in Å from it, with z along the fault's normal.", "cell_ang": [[8.063, -4.655, 0.0], [0.0, 9.311, 0.0], [0.0, 0.0, 24.144]], "at_a_height_of_-1.11_ang": ["Ag 0.000 0.000 0.000", "Rh 1.361 2.362 0.000", "Rh 2.726 -0.003 0.000", "Rh -1.366 -2.360 0.000", "Rh 1.366 -2.360 0.000", "Rh -2.726 -0.003 0.000", "Rh -1.361 2.362 0.000", "Rh 1.364 0.788 -2.229", "Rh 0.000 -1.575 -2.229", "Rh -1.364 0.788 -2.229", "Rh 1.362 0.786 2.244", "Rh 0.000 -1.573 2.244", "Rh -1.362 0.786 2.244", "Rh -2.677 -1.545 -2.189", "Rh 2.677 -1.545 -2.189", "Rh 0.000 3.091 -2.189", "Rh -2.681 -1.548 2.209", "Rh 2.681 -1.548 2.209", "Rh 0.000 3.095 2.209", "Rh 0.000 0.000 4.395", "Rh 4.030 2.327 0.001", "Rh 0.000 -4.654 0.001", "Rh -4.030 2.327 0.001", "Rh -1.344 -0.776 -4.391", "Rh 0.000 1.552 -4.391", "Rh 1.344 -0.776 -4.391", "Rh 1.343 -3.882 -2.197", "Rh -2.690 3.104 -2.197", "Rh 1.344 -3.881 2.215", "Rh -2.689 3.104 2.215"], "at_the_reference": ["Ag 0.000 0.000 0.000", "Rh 1.363 2.360 0.000", "Rh 2.725 0.000 0.000", "Rh -1.363 -2.360 0.000", "Rh 1.363 -2.360 0.000", "Rh -2.725 0.000 0.000", "Rh -1.363 2.360 0.000", "Rh 1.363 0.787 -2.234", "Rh -1.363 -0.787 2.234", "Rh 1.363 -0.787 2.234", "Rh 0.000 -1.574 -2.234", "Rh 0.000 1.574 2.234", "Rh -1.363 0.787 -2.234", "Rh 2.678 1.546 2.191", "Rh -2.678 -1.546 -2.191", "Rh 0.000 -3.093 2.191", "Rh 2.678 -1.546 -2.191", "Rh -2.678 1.546 2.191", "Rh 0.000 3.093 -2.191", "Rh 4.032 2.328 0.000", "Rh 0.000 4.655 0.000", "Rh 4.032 -2.328 0.000", "Rh 2.692 -3.104 2.199", "Rh 1.342 -3.883 -2.199", "Rh -1.342 3.883 2.199", "Rh -2.692 3.104 -2.199", "Rh 1.345 0.777 4.399", "Rh -1.345 -0.777 -4.399", "Rh 0.000 -1.553 4.399", "Rh 1.345 -0.777 -4.399"]}, "run_times": ["r²SCAN relaxation of the perfect crystal, in the DFT code (1 atoms): 13 s on 8 vCPUs (AMD EPYC).", "r²SCAN relaxation of a fault, with single points of it and of the perfect crystal, in the DFT code (11 atoms): 267 s on 16 vCPUs (AMD EPYC).", "a search of a guest's sites and forms on the learned potential PET-MAD (132 atoms): 69 s on 16 vCPUs (AMD EPYC).", "r²SCAN runs of the wide cell without a guest, in the DFT code, 2 runs (132 atoms): 86 to 260 s each on 16 vCPUs (AMD EPYC).", "r²SCAN relaxation and single point of a guest at one site, in the DFT code, 5 runs (132 atoms): 1,305 to 2,708 s each on 16 vCPUs (AMD EPYC, Intel Xeon).", "PBEsol search for the perfect crystal's volume, in the DFT code (1 atoms): 7 s on 8 vCPUs (AMD EPYC).", "PBEsol single points on r²SCAN's structures, in the DFT code, 3 runs (132 atoms): 404 to 1,123 s each on 16 vCPUs (AMD EPYC, Intel Xeon).", "RPBE search for the perfect crystal's volume, in the DFT code (1 atoms): 8 s on 8 vCPUs (AMD EPYC).", "RPBE single points on r²SCAN's structures, in the DFT code, 3 runs (132 atoms): 399 to 1,162 s each on 16 vCPUs (AMD EPYC, Intel Xeon)."]}